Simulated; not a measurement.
{"material": "amorphous Zr₀.₆Si₀.₄O₂ on monolayer WS₂", "family": "amorphous insulators on monolayer channels", "design": {"channel": "WS2", "host": "Zr", "guest": "Si", "share": 0.4, "nitrogen": 0}, "what": "one periodic stack of amorphous Zr₀.₆Si₀.₄O₂ and monolayer WS₂, with two interfaces", "formula": "W12Zr24H8O84S24Si16", "method": "A stack is periodic, with one perfect trigonal prismatic sheet of 12 formula units between the two faces of a film of the insulator. The film was melted and quenched alone by the learned potential PET-MAD, with every mass set to 25 u, and four hydrogens on each face, which extra anions balance (two H₂O in an oxide). Restraints kept it within 21 Å, the anions apart, and each hydrogen on an anion near its face. That potential, with D3's dispersion, laid the sheet on the film and set the stack's height. Then r²SCAN+rVV10 relaxed its atoms for up to about eight steps at Γ, and r²SCAN at one other k-point lined up the sheet and the film's middle by the potentials at their atoms. The insulator's edges are medians over 6 cells of the glass alone, which PET-MAD quenched and r²SCAN relaxed. They are from PBE0 with 1/ε∞ of exact exchange, in one snapshot of PET-MAD's zero-point and 300 K vibrations. The sheet is cut from the 2H crystal, as r²SCAN+rVV10 relaxes that. Its edges are the free sheet's in HSE06, each moved as spin–orbit coupling moves r²SCAN's. The code is our DFT code, but for the crystal, the spin–orbit shifts and the glass's ε∞, which are VASP's.", "check_against_measurements": {"summary": "This method failed its check, against 20 barriers for holes by photoemission on MoS₂ and WS₂ of one or more layers. A change of insulator was 1.31 eV off (root mean square), where 0.5 was allowed and predicting no change gives 1.28. The values were 1.0 eV off, and the worst, one each of TiO₂ and ZnO, 2.5 eV. Three changes of channel on silica were 0.95 eV off, against 0.57. Six conduction edges by internal photoemission were from 0.4 eV too low to 1.4 eV too high. These figures are from before hydrogen was tethered to the anions in the melt. The channel's gap, which the barrier for electrons subtracts, is unchecked, as are the density, the permittivity and the bonds.", "properties": {}}, "caveats": ["The barriers rest on the dipoles of the film's faces, which the potential and the assumed amount of hydrogen set, and the standard errors leave that out. The potential feels no long-range field, and nothing keeps a film unpolarised. So a stack's barriers are for the film's middle, between faces whose own can differ by 2 eV. An insulator that is grown on a sheet may meet it quite differently, and its screening of the sheet's gap isn't included.", "A stack has a gap if r²SCAN gives it over 0.3 eV at its one k-point. The others are averaged in, and the mean is unsound if they are the majority.", "By our own rule, a cell is partly crystallised if its cations' strongest Bragg peak is over half a perfect crystal's. Glassy ones have 0.15 to 0.4 of it, and some lie between.", "The hybrid's gaps of these glasses can miss those of real films by about 2 eV either way. Silica's is 9.9 eV against a measured 8.9 (Afanas'ev and Stesmans, 2000).", "The quick quench leaves defects in some films, such as molecules of water, or silicon with under four anions."], "against_photoemission": "This very pair wasn't compared. In the check's ZrO₂ on monolayer WS₂, the barrier for holes is 0.57 eV below one group's measured value. This design may miss by another amount.", "this_stack": {"electron_barrier_ev": 1.603, "hole_barrier_ev": 3.03, "r2scan_gap_at_one_k_point_ev": 2.464}, "mean_of_all_stacks": {"electron_barrier_ev": 1.64, "hole_barrier_ev": 2.997, "percent_with_a_gap": 100.0}, "partly_crystallised": false, "strongest_bragg_peak_of_the_cations": 0.218, "closest_pair_across_without_hydrogen": {"atoms": "S–O", "angstrom": 2.99}, "hydrogens_on_no_anion": 0, "oxygens_with_two_or_more_hydrogens": 2, "silicons_with_under_four_anions": 0, "quench_ps": 13.8, "structure_from_learned_potential": {"lattice_angstrom": [[10.97, 0.0, 0.0], [-5.485, 9.5, 0.0], [0.0, 0.0, 25.45]], "sites_fractional": [["W", 0.1646, 0.6726, 0.0669], ["S", 0.831, 0.3385, 0.0055], ["S", 0.8322, 0.3388, 0.127], ["W", 0.331, 0.0061, 0.0674], ["S", 0.9981, 0.6733, 0.0053], ["S", 0.9975, 0.6722, 0.1283], ["W", 0.165, 0.1729, 0.0673], ["S", 0.832, 0.8402, 0.0058], ["S", 0.8313, 0.8399, 0.1289], ["W", 0.3306, 0.5055, 0.0676], ["S", 0.9983, 0.1721, 0.0055], ["S", 0.9986, 0.1734, 0.1285], ["W", 0.4979, 0.8402, 0.0676], ["S", 0.1653, 0.5062, 0.0054], ["S", 0.1641, 0.5062, 0.1283], ["W", 0.4975, 0.3397, 0.0671], ["S", 0.1653, 0.0062, 0.0061], ["S", 0.1651, 0.0068, 0.1289], ["W", 0.6654, 0.6745, 0.0672], ["S", 0.3315, 0.3395, 0.0056], ["S", 0.3316, 0.3396, 0.1286], ["W", 0.8313, 0.0063, 0.0673], ["S", 0.4966, 0.6731, 0.0071], ["S", 0.4983, 0.6731, 0.1289], ["W", 0.664, 0.1718, 0.0668], ["S", 0.3319, 0.8403, 0.0058], ["S", 0.3307, 0.8395, 0.1287], ["W", 0.8321, 0.5067, 0.0664], ["S", 0.4974, 0.1735, 0.006], ["S", 0.4984, 0.1734, 0.1284], ["W", 0.9981, 0.8396, 0.0674], ["S", 0.6648, 0.5068, 0.0058], ["S", 0.6648, 0.5075, 0.1276], ["W", 0.9992, 0.3393, 0.0666], ["S", 0.6643, 0.0057, 0.0056], ["S", 0.6647, 0.0069, 0.1287], ["O", 0.0788, 0.3021, 0.7204], ["O", 0.5263, 0.4598, 0.2577], ["O", 0.6989, 0.3546, 0.7827], ["O", 0.4764, 0.9152, 0.5866], ["Zr", 0.6699, 0.68, 0.7323], ["O", 0.3717, 0.8376, 0.7853], ["O", 0.5387, 0.4812, 0.7723], ["O", 0.7888, 0.751, 0.5494], ["Si", 0.3961, 0.19, 0.4004], ["Si", 0.9687, 0.4731, 0.8496], ["Zr", 0.479, 0.2827, 0.753], ["O", 0.8118, 0.8923, 0.7271], ["Si", 0.7055, 0.8202, 0.862], ["Zr", 0.8011, 0.0319, 0.327], ["O", 0.6121, 0.766, 0.4764], ["O", 0.551, 0.313, 0.42], ["O", 0.2236, 0.6911, 0.5668], ["O", 0.428, 0.5017, 0.4862], ["O", 0.8724, 0.8931, 0.8686], ["O", 0.9259, 0.8855, 0.6381], ["O", 0.0248, 0.7545, 0.5966], ["O", 0.9345, 0.3544, 0.8008], ["O", 0.1016, 0.4625, 0.8718], ["O", 0.0043, 0.3717, 0.6305], ["O", 0.3012, 0.7759, 0.3738], ["Zr", 0.0983, 0.6449, 0.6438], ["Zr", 0.0692, 0.057, 0.4212], ["O", 0.4941, 0.2628, 0.676], ["O", 0.1309, 0.8367, 0.6823], ["O", 0.0628, 0.3908, 0.4384], ["O", 0.3506, 0.7074, 0.4815], ["Zr", 0.5245, 0.9911, 0.8305], ["Zr", 0.2703, 0.0823, 0.5276], ["O", 0.7988, 0.6425, 0.2616], ["O", 0.145, 0.0505, 0.8857], ["O", 0.8269, 0.2865, 0.7078], ["Si", 0.4597, 0.6554, 0.5024], ["O", 0.2578, 0.8959, 0.5031], ["Si", 0.9175, 0.9884, 0.6836], ["O", 0.0834, 0.634, 0.4714], ["Zr", 0.7915, 0.6347, 0.6041], ["Zr", 0.6025, 0.0731, 0.5374], ["O", 0.4686, 0.1266, 0.269], ["O", 0.4887, 0.1762, 0.5191], ["Si", 0.1919, 0.2456, 0.7054], ["Zr", 0.8308, 0.9185, 0.5092], ["Si", 0.8894, 0.373, 0.5869], ["O", 0.7205, 0.0474, 0.2591], ["Zr", 0.0413, 0.3729, 0.3587], ["O", 0.276, 0.2279, 0.2519], ["O", 0.2798, 0.3498, 0.8629], ["O", 0.6428, 0.7211, 0.8104], ["O", 0.324, 0.243, 0.3573], ["O", 0.1131, 0.6138, 0.7203], ["Si", 0.0835, 0.8981, 0.632], ["O", 0.8571, 0.9137, 0.4298], ["O", 0.829, 0.408, 0.8851], ["O", 0.3634, 0.293, 0.5556], ["Si", 0.9884, 0.4562, 0.4733], ["O", 0.0065, 0.6212, 0.824], ["O", 0.0528, 0.7909, 0.3025], ["O", 0.6286, 0.6862, 0.9056], ["Zr", 0.761, 0.4726, 0.3963], ["O", 0.888, 0.5072, 0.6149], ["O", 0.3071, 0.5257, 0.7871], ["O", 0.8719, 0.8963, 0.3054], ["O", 0.9858, 0.4194, 0.535], ["O", 0.9963, 0.1579, 0.3701], ["O", 0.277, 0.2548, 0.7577], ["Zr", 0.1138, 0.7472, 0.3712], ["O", 0.2186, 0.4444, 0.3197], ["Zr", 0.4966, 0.9406, 0.394], ["O", 0.6929, 0.1124, 0.7871], ["O", 0.455, 0.6667, 0.5675], ["O", 0.2048, 0.0298, 0.6026], ["O", 0.6502, 0.1025, 0.3513], ["O", 0.4631, 0.149, 0.8084], ["O", 0.2884, 0.345, 0.6592], ["O", 0.3124, 0.6974, 0.6527], ["Zr", 0.6742, 0.718, 0.4041], ["O", 0.6862, 0.3982, 0.3207], ["Zr", 0.336, 0.6813, 0.7388], ["O", 0.5553, 0.1092, 0.8951], ["O", 0.7168, 0.3797, 0.2282], ["O", 0.0985, 0.9054, 0.4033], ["Zr", 0.3822, 0.4172, 0.3158], ["O", 0.5468, 0.4169, 0.882], ["Si", 0.0249, 0.9973, 0.8401], ["O", 0.5166, 0.7165, 0.7129], ["Zr", 0.136, 0.3392, 0.8156], ["O", 0.7682, 0.0383, 0.5364], ["O", 0.0545, 0.0373, 0.5023], ["O", 0.6337, 0.865, 0.3671], ["Si", 0.7838, 0.2731, 0.7689], ["O", 0.8285, 0.6804, 0.3637], ["O", 0.6275, 0.5749, 0.6553], ["O", 0.0883, 0.0787, 0.6938], ["Si", 0.9459, 0.2648, 0.6803], ["O", 0.5213, 0.5631, 0.3625], ["O", 0.0172, 0.1304, 0.8168], ["Zr", 0.6233, 0.2962, 0.8653], ["O", 0.6313, 0.9112, 0.8685], ["Zr", 0.0296, 0.7369, 0.7601], ["O", 0.7367, 0.2439, 0.5818], ["O", 0.8813, 0.1046, 0.6604], ["O", 0.3668, 0.6324, 0.8882], ["O", 0.0503, 0.9045, 0.7965], ["O", 0.394, 0.052, 0.3814], ["O", 0.8835, 0.2726, 0.3103], ["Si", 0.6784, 0.4793, 0.2676], ["O", 0.5633, 0.0029, 0.4639], ["Si", 0.8934, 0.7615, 0.3056], ["O", 0.8276, 0.4015, 0.4561], ["Zr", 0.4643, 0.5186, 0.8447], ["O", 0.9766, 0.5322, 0.3694], ["O", 0.8516, 0.6583, 0.7246], ["Si", 0.2276, 0.738, 0.5038], ["O", 0.6938, 0.5646, 0.4501], ["Zr", 0.4671, 0.3787, 0.6237], ["Si", 0.3838, 0.7498, 0.5952], ["Zr", 0.5276, 0.3887, 0.4965], ["O", 0.2927, 0.1728, 0.4511], ["Zr", 0.6763, 0.1942, 0.2808], ["O", 0.6364, 0.4637, 0.5649], ["H", 0.3473, 0.1981, 0.2502], ["H", 0.1921, 0.1455, 0.2641], ["H", 0.7565, 0.4086, 0.1935], ["H", 0.406, 0.0722, 0.2973], ["H", 0.2094, 0.1515, 0.8851], ["H", 0.2607, 0.5748, 0.8867], ["H", 0.6834, 0.6454, 0.918], ["H", 0.3965, 0.6592, 0.9242]]}, "structure_after_r2scan": {"lattice_angstrom": [[10.97, 0.0, 0.0], [-5.485, 9.5, 0.0], [0.0, 0.0, 25.45]], "sites_fractional": [["W", 0.2038, 0.7455, 0.0669], ["S", 0.8724, 0.4127, 0.0053], ["S", 0.8722, 0.4124, 0.1271], ["W", 0.37, 0.0782, 0.0659], ["S", 0.0377, 0.7456, 0.0046], ["S", 0.0374, 0.7463, 0.1284], ["W", 0.2041, 0.2452, 0.0665], ["S", 0.8696, 0.912, 0.0049], ["S", 0.871, 0.9124, 0.1284], ["W", 0.3707, 0.5789, 0.0673], ["S", 0.0373, 0.2448, 0.0047], ["S", 0.0378, 0.2447, 0.1285], ["W", 0.5371, 0.9131, 0.0671], ["S", 0.2043, 0.5789, 0.0053], ["S", 0.204, 0.5788, 0.1287], ["W", 0.5366, 0.4119, 0.0666], ["S", 0.2038, 0.079, 0.0046], ["S", 0.2038, 0.078, 0.1279], ["W", 0.7037, 0.746, 0.0671], ["S", 0.3705, 0.4128, 0.0049], ["S", 0.3704, 0.4115, 0.1286], ["W", 0.8704, 0.0789, 0.0667], ["S", 0.5363, 0.7469, 0.0061], ["S", 0.5374, 0.7461, 0.129], ["W", 0.7035, 0.2451, 0.0661], ["S", 0.3703, 0.911, 0.0048], ["S", 0.3699, 0.9127, 0.1285], ["W", 0.8718, 0.5798, 0.0667], ["S", 0.5375, 0.2463, 0.0044], ["S", 0.5353, 0.2438, 0.1275], ["W", 0.0371, 0.9121, 0.0663], ["S", 0.7048, 0.5788, 0.0058], ["S", 0.7036, 0.5783, 0.1283], ["W", 0.0389, 0.4116, 0.0666], ["S", 0.7037, 0.0784, 0.0047], ["S", 0.7041, 0.0801, 0.1284], ["O", 0.0656, 0.2802, 0.721], ["O", 0.521, 0.4395, 0.2567], ["O", 0.6864, 0.3348, 0.7821], ["O", 0.4652, 0.8912, 0.5863], ["Zr", 0.6562, 0.6595, 0.7324], ["O", 0.3573, 0.8135, 0.7859], ["O", 0.5279, 0.4616, 0.7723], ["O", 0.7791, 0.7339, 0.5512], ["Si", 0.3871, 0.1719, 0.3998], ["Si", 0.9554, 0.4533, 0.8495], ["Zr", 0.4687, 0.2628, 0.7526], ["O", 0.7996, 0.8722, 0.7281], ["Si", 0.6904, 0.7994, 0.8619], ["Zr", 0.7919, 0.0143, 0.3275], ["O", 0.6012, 0.7455, 0.477], ["O", 0.5412, 0.2936, 0.4205], ["O", 0.2117, 0.6688, 0.5671], ["O", 0.4172, 0.4807, 0.4851], ["O", 0.8572, 0.8717, 0.8672], ["O", 0.9158, 0.8637, 0.6396], ["O", 0.0136, 0.7324, 0.5974], ["O", 0.9238, 0.3371, 0.8], ["O", 0.0896, 0.4456, 0.8718], ["O", 0.9905, 0.3511, 0.6317], ["O", 0.2929, 0.7562, 0.3749], ["Zr", 0.0858, 0.6209, 0.6438], ["Zr", 0.0592, 0.0372, 0.4212], ["O", 0.4806, 0.2452, 0.6754], ["O", 0.123, 0.8163, 0.6824], ["O", 0.0521, 0.3706, 0.4389], ["O", 0.3392, 0.6861, 0.482], ["Zr", 0.5071, 0.967, 0.8324], ["Zr", 0.2583, 0.0628, 0.5277], ["O", 0.7932, 0.6247, 0.2628], ["O", 0.1298, 0.0236, 0.884], ["O", 0.8104, 0.2575, 0.7087], ["Si", 0.4485, 0.6337, 0.5024], ["O", 0.2476, 0.8756, 0.5038], ["Si", 0.9072, 0.9672, 0.6848], ["O", 0.0719, 0.6133, 0.4723], ["Zr", 0.7801, 0.6154, 0.6056], ["Zr", 0.5895, 0.0514, 0.5374], ["O", 0.4622, 0.1091, 0.2704], ["O", 0.4776, 0.1567, 0.5197], ["Si", 0.18, 0.2255, 0.7061], ["Zr", 0.8208, 0.8995, 0.5098], ["Si", 0.8763, 0.3511, 0.5873], ["O", 0.711, 0.0276, 0.2594], ["Zr", 0.0335, 0.354, 0.3588], ["O", 0.2693, 0.2132, 0.2506], ["O", 0.267, 0.3314, 0.8636], ["O", 0.6255, 0.7023, 0.8099], ["O", 0.317, 0.228, 0.357], ["O", 0.1009, 0.5921, 0.7201], ["Si", 0.0732, 0.8766, 0.6326], ["O", 0.8474, 0.8938, 0.4303], ["O", 0.8143, 0.3826, 0.8843], ["O", 0.3518, 0.2733, 0.5551], ["Si", 0.977, 0.4352, 0.4739], ["O", 0.9897, 0.6004, 0.8236], ["O", 0.0457, 0.7734, 0.3042], ["O", 0.6135, 0.6631, 0.9043], ["Zr", 0.751, 0.4534, 0.3968], ["O", 0.8747, 0.4856, 0.6147], ["O", 0.2933, 0.5017, 0.7858], ["O", 0.8638, 0.8775, 0.3072], ["O", 0.9739, 0.3968, 0.5357], ["O", 0.9868, 0.1398, 0.3708], ["O", 0.2678, 0.2367, 0.7578], ["Zr", 0.1055, 0.7279, 0.3726], ["O", 0.2101, 0.4251, 0.3194], ["Zr", 0.4882, 0.923, 0.3933], ["O", 0.6813, 0.0952, 0.7923], ["O", 0.4416, 0.6415, 0.5676], ["O", 0.193, 0.0085, 0.6026], ["O", 0.6442, 0.0862, 0.3514], ["O", 0.4511, 0.1269, 0.8074], ["O", 0.2733, 0.3242, 0.6589], ["O", 0.2993, 0.6729, 0.6528], ["Zr", 0.6648, 0.6988, 0.4042], ["O", 0.6773, 0.3799, 0.3213], ["Zr", 0.3239, 0.6591, 0.7388], ["O", 0.5315, 0.0844, 0.8962], ["O", 0.716, 0.3646, 0.2282], ["O", 0.0895, 0.885, 0.405], ["Zr", 0.3753, 0.3998, 0.3141], ["O", 0.5345, 0.3948, 0.8815], ["Si", 0.0096, 0.9753, 0.8386], ["O", 0.505, 0.6965, 0.7119], ["Zr", 0.1229, 0.32, 0.8165], ["O", 0.7569, 0.0194, 0.5361], ["O", 0.0448, 0.0182, 0.5024], ["O", 0.6245, 0.8468, 0.368], ["Si", 0.7709, 0.2521, 0.77], ["O", 0.82, 0.6613, 0.3648], ["O", 0.6132, 0.5556, 0.6552], ["O", 0.0778, 0.0578, 0.6952], ["Si", 0.9327, 0.2415, 0.6809], ["O", 0.5166, 0.5444, 0.3611], ["O", 0.005, 0.1107, 0.8161], ["Zr", 0.6084, 0.2721, 0.8658], ["O", 0.616, 0.89, 0.8705], ["Zr", 0.0162, 0.7153, 0.7591], ["O", 0.7238, 0.2216, 0.5824], ["O", 0.8718, 0.0828, 0.6599], ["O", 0.3586, 0.618, 0.8849], ["O", 0.0336, 0.8828, 0.7943], ["O", 0.385, 0.0346, 0.3796], ["O", 0.8764, 0.254, 0.3099], ["Si", 0.6734, 0.4611, 0.2675], ["O", 0.551, 0.983, 0.4637], ["Si", 0.8858, 0.7431, 0.3071], ["O", 0.8159, 0.3807, 0.4569], ["Zr", 0.453, 0.4971, 0.8451], ["O", 0.9673, 0.5131, 0.3703], ["O", 0.8402, 0.6384, 0.7212], ["Si", 0.217, 0.7175, 0.5043], ["O", 0.6843, 0.546, 0.4504], ["Zr", 0.4535, 0.3616, 0.6238], ["Si", 0.3717, 0.7259, 0.5955], ["Zr", 0.5183, 0.3692, 0.497], ["O", 0.2826, 0.151, 0.4504], ["Zr", 0.6695, 0.1763, 0.2798], ["O", 0.6258, 0.4458, 0.5653], ["H", 0.3392, 0.1821, 0.2474], ["H", 0.1833, 0.1293, 0.2604], ["H", 0.7823, 0.4036, 0.1988], ["H", 0.4004, 0.0626, 0.3001], ["H", 0.196, 0.1239, 0.8844], ["H", 0.2529, 0.5625, 0.8862], ["H", 0.668, 0.6294, 0.9229], ["H", 0.3966, 0.66, 0.9187]]}, "definitions": "The barrier for holes is the channel's valence edge less the insulator's, and that for electrons is the insulator's conduction edge less the channel's. By our own rule, the glass's valence edge passes over one filled level for every 20 anions, which in oxides usually puts it 0.2 to 0.7 eV under the highest, and with nitrogen can put it further. Its conduction edge passes over up to as many empty levels that are spread over fewer than ten atoms.", "run_times": ["r²SCAN and HSE06 on the channel in our DFT code, 2 runs (3 to 12 atoms): 22 to 28 s each on 16 vCPUs (AMD EPYC, Intel Xeon).", "melt, quench and vibrations of the glass with PET-MAD, 6 runs (105 atoms): 1,181 to 1,304 s each on 4 vCPUs (Intel Xeon).", "r²SCAN relaxation of the glass in our DFT code, 6 runs (105 atoms): 92 to 478 s each on 16 vCPUs (AMD EPYC, Intel Xeon).", "levels of the glass in our DFT code, once with HSE06 and twice with dielectric-dependent PBE0, 6 runs (105 atoms): 206 to 408 s each on 16 vCPUs (AMD EPYC, Intel Xeon).", "melt and quench of the film with PET-MAD, 16 runs (132 atoms): 2,262 to 4,418 s each on 4 vCPUs (AMD EPYC).", "relaxation of the sheet on the film with PET-MAD and D3, 16 runs (168 atoms): 488 to 730 s each on 4 vCPUs (AMD EPYC).", "r²SCAN+rVV10 relaxation of the stack in our DFT code, 16 runs (168 atoms): 62 to 149 s each on 16 vCPUs (AMD EPYC)."]}